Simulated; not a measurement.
{"formula": "WMoSeS3", "space_group": "P-6m2", "property": "relaxed structure and formation energy", "method": {"name": "r²SCAN+rVV10", "program": "our DFT code", "known_error": "On layered crystals in our tests, it missed measured formation enthalpies by 0.08 eV per atom and volumes by 1.9% on average. Its competing phases and elements may have used any of our builds. Put on one zero, their energies agreed within 0.13 meV per atom in nine of ten, but about one magnetic run in fifty ended in another state."}, "notes": ["The values with spin–orbit coupling rest on a further run, with no atom moved. All the others leave it out. In our tests on six compounds, our DFT code and VASP differed by 0.01 eV per atom on average in the coupling's effect on the formation energy.", "The hull is built from a list of measured and predicted phases of these elements, in the same method. Most of those were relaxed by a learned potential and then loosely by DFT, which in a few left the potential's cell as it was.", "In our tests the cohesive energies of 22 transition metals missed by 0.4 eV per atom on average, and a compound carries its elements' errors in proportion.", "A label such as Mo1 counts that element's sites, in the structure's order.", "The formation energy is relative to bcc W, bcc Mo, trigonal Se and orthorhombic S₈."], "caution": "Some of these results are doubtful; see the notes after them.", "structure": {"cell": {"a": 3.201, "c": 25.282}, "sites": [["W", "2g", 0, 0, 0.2455], ["Mo", "1c", "1/3", "2/3", 0], ["Mo", "1d", "1/3", "2/3", 0.5], ["Se", "2g", 0, 0, 0.433], ["S", "2g", 0, 0, 0.0612], ["S", "2h", "1/3", "2/3", 0.1841], ["S", "2h", "1/3", "2/3", 0.3069]], "relaxed_in": "r²SCAN+rVV10", "before_relaxation": {"source": "a calculated one from the Alexandria database", "space_group": "P3m1", "cell": {"a": 3.22, "c": 28.651}, "sites": [["W", "1a", 0, 0, 0], ["W", "1a", 0, 0, 0.4979], ["Mo", "1b", "1/3", "2/3", 0.2456], ["Mo", "1b", "1/3", "2/3", 0.7503], ["Se", "1a", 0, 0, 0.6905], ["Se", "1a", 0, 0, 0.81], ["S", "1a", 0, 0, 0.1913], ["S", "1a", 0, 0, 0.2998], ["S", "1b", "1/3", "2/3", 0.0545], ["S", "1b", "1/3", "2/3", 0.4434], ["S", "1b", "1/3", "2/3", 0.5524], ["S", "1b", "1/3", "2/3", 0.9455]]}}, "values": {"formation_energy_eV_per_atom": -0.885, "energy_above_hull_meV_per_atom": 10, "cohesive_energy_eV_per_atom": 5.27, "band_gap_eV": 0.79, "gap_is_direct": false, "least_direct_gap_eV": 0.97, "density_g_per_cm3": 6.73, "volume_Å3_per_atom": 18.7, "magnetic_order": "none", "formation_energy_with_spin_orbit_eV_per_atom": -0.872, "band_gap_with_spin_orbit_eV": 0.77, "least_direct_gap_with_spin_orbit_eV": 0.88, "dimensions_of_bonding": 2, "is_polar": false, "nearest_neighbours_Å": {"Mo–S": 2.41, "W–S": 2.41, "Mo–Se": 2.51}, "neighbours": {"W": "6 S at 2.41 Å and 6 W at 3.20 Å [WS₆ trigonal prism]", "Mo1": "6 S at 2.41 Å and 6 Mo at 3.20 Å [MoS₆ trigonal prism]", "Mo2": "6 Se at 2.51 Å and 6 Mo at 3.20 Å [MoSe₆ trigonal prism]", "Se": "3 Mo at 2.51 Å", "S1": "3 Mo at 2.41 Å", "S2 and S3": "3 W at 2.41 Å"}, "lowest_mixture_of_other_formulas": [{"formula": "WS2", "space_group": "P6_3/mmc", "share_of_atoms": 0.5, "formation_energy_eV_per_atom": -0.916, "structure_is_from": "the Materials Project"}, {"formula": "Mo3Se4S2", "space_group": "Cmcm", "share_of_atoms": 0.375, "formation_energy_eV_per_atom": -0.834, "structure_is_from": "our own calculations"}, {"formula": "MoS2", "space_group": "P6_3/mmc", "share_of_atoms": 0.125, "formation_energy_eV_per_atom": -0.991, "structure_is_from": "the Materials Project"}], "energy_above_that_mixture_meV_per_atom": 10}, "notes_on_the_results": {"notes": ["DFT reaches this structure both by itself and after a learned potential has taken the relaxation's first steps. No distortion of lower symmetry was looked for, except any that an order of spins or orbitals brings, so the crystal may be unstable against one.", "The crystal's relaxation began in space group P3m1 with 12 atoms in the primitive cell, and ended within 0.03 Å of the higher symmetry of space group P-6m2.", "Through its 6 S, W shares edges with 6 W. Through its 6 S, Mo1 shares edges with 6 Mo. Through its 6 Se, Mo2 shares edges with 6 Mo.", "The strongest bonds, judged by their lengths, form layers, and the shortest contact between those is S–S at 3.62 Å.", "Another structure of this formula, one from the Materials Project in space group P3m1, lies 18 meV per atom above the crystal.", "No moments survive from a start with parallel spins.", "The band gap is indirect, from Γ to K. The least direct gap lies at K.", "At its size, the gap in r²SCAN+rVV10 is typically 20 to 40% too narrow, by our tests, and can be under half the real one."]}, "run_times": {"relaxation_and_ground_state": ["The learned potential PET-MAD, first guess at the structure, which DFT may not use (12 atoms): 11 s on 4 vCPUs (Intel Xeon).", "Our DFT code, r²SCAN+rVV10 single point, 3 runs (12 atoms): from 11 s (64 k-points) to 17 s (49 k-points, spin-polarised) on 4 vCPUs (AMD EPYC), summing to 43 s.", "Our DFT code, r²SCAN+rVV10 relaxation, 3 runs (12 atoms): from 18 s (49 k-points, 6 steps) to 22 s (49 k-points, 7 steps) on 4 vCPUs (AMD EPYC), summing to 60 s.", "Our DFT code, r²SCAN+rVV10 relaxation (12 atoms, 225 k-points, 2 steps): 8 s on 16 vCPUs (AMD EPYC).", "Our DFT code, r²SCAN+rVV10 single point with band energies (12 atoms, 200 k-points, bands at 91 k-points): 16 s on 16 vCPUs (AMD EPYC).", "Our DFT code, r²SCAN+rVV10 single point with band energies, 2 runs (12 atoms, 200 k-points): 23 s (bands at 25 k-points) and 25 s (bands at 21 k-points) on 4 vCPUs (AMD EPYC).", "Our DFT code, r²SCAN+rVV10+SOC single point with band energies (12 atoms, 64 k-points, bands at 9 k-points): 10 s on 16 vCPUs (AMD EPYC).", "Together these used 20 vCPU-minutes."]}}